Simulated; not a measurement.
{"material": "Ag(111) on Sr-ended SrMoO₃(001) (cubic perovskite structure)", "family": "metal films on metallic oxides", "design": {"metal": "Ag(111)", "substrate": "SrMoO3(001):Sr"}, "interface": "Ag(111) on Sr-ended SrMoO₃(001) (cubic perovskite structure)", "metal_structure": "fcc", "model": "A clean film on a clean face, at 0 K. It is strained to a common cell with at least six of its atoms to a layer, and never to a smaller one or a multiple of that, even where the two lattices match, so it usually meets the face at many different sites. The work of adhesion is the work to part them, or twice the metal's surface energy if that is less. The contact angle follows from it by the Young–Dupré equation.", "method": "r²SCAN+rVV10 with PAW, in the DFT code. The learned potential PET-MAD searched for the face's reconstruction and the film's placing, and DFT relaxed the lowest that it found, with the ceramic's lower half held and the film's outer layers rigid. There is no dipole correction. Each material's crystal, the ceramic's surface energy and the metal's were calculated once beforehand, and aren't among this design's timed runs. The crystals are from the DFT code, and a surface energy whose method isn't given above is from the DFT code.", "check_against_measurements": {"summary": "No measurement of wetting was found for these crystals, so the values are unchecked. On insulating oxides and halides, the same method's changes were 0.73 J/m² off, against 0.84 for predicting none.", "properties": {}}, "known_limit": "The work to part is the strained film's, while the metal's surface energy is the unstrained one. The contact angle, the cap on the work of adhesion and any interface energy therefore mix the two, and may be biased where the strain changes the film's area by over 5%, as it does in this cell. The size of that bias wasn't calculated. There is no Hubbard U, and no spin unless the metal is a magnet, so the oxide's metal ions at the cut face may be poorly described.", "warnings": ["This face's ending names its highest atoms, or an ionic crystal's highest cation, which needn't make up its whole outer plane."], "work_of_adhesion_J_per_m2": 1.13, "work_to_part_J_per_m2": 1.13, "work_to_part_before_sides_relax_J_per_m2": 1.38, "work_to_part_by_PET_MAD_J_per_m2": 0.81, "given_back_as_sides_relax_J_per_m2": {"film": 0.02, "ceramic": 0.23}, "contact_angle_degrees": null, "metal_surface_energy_J_per_m2": 1.24, "ceramic_surface_energy_mean_of_both_faces_J_per_m2": 1.56, "first_layer_above_highest_ceramic_atom_angstrom": 3.08, "first_layer_to_nearest_ceramic_atom": {"Ag–Sr": {"least_angstrom": 3.24, "mean_angstrom": 3.48, "film_atoms": 12, "film_atoms_near_the_least": 10, "near_means_within_angstrom": 0.35}, "Ag–O": {"least_angstrom": 2.89, "mean_angstrom": 3.52, "film_atoms": 12, "film_atoms_near_the_least": 2, "near_means_within_angstrom": 0.35}, "Ag–Mo": {"least_angstrom": 4.79, "mean_angstrom": 5.3, "film_atoms": 12, "film_atoms_near_the_least": 2, "near_means_within_angstrom": 0.35}}, "in_the_top_angstrom_of_a_cell_of_the_bare_face": "1 O and 1 Sr", "area_angstrom2": 78.4, "film_principal_strains": [-0.0281, -0.0648], "angle_as_laid_between_film_shortest_in_plane_bond_and_face_shortest_repeat_degrees": 14.0, "k_mesh": [5, 2, 1], "crystals": ["SrMoO₃ is indexed in Pm-3m, with a = 3.961 Å, as DFT relaxed it. It started from the Materials Project's entry mp-18747, which PET-MAD relaxed first."], "structure_relaxed_by_PET_MAD": {"cell_angstrom": [[3.961, 3.961, 0.0], [-7.922, 11.883, 0.0], [0.0, 0.0, 31.42]], "elements": ["Sr", "Sr", "Sr", "Sr", "Sr", "O", "O", "O", "O", "O", "Mo", "Mo", "Mo", "Mo", "Mo", "O", "O", "O", "O", "O", "O", "O", "O", "O", "O", "Sr", "Sr", "Sr", "Sr", "Sr", "O", "O", "O", "O", "O", "Mo", "Mo", "Mo", "Mo", "Mo", "O", "O", "O", "O", "O", "O", "O", "O", "O", "O", "Sr", "Sr", "Sr", "Sr", "Sr", "O", "O", "O", "O", "O", "Mo", "Mo", "Mo", "Mo", "Mo", "O", "O", "O", "O", "O", "O", "O", "O", "O", "O", "Ag", "Ag", "Ag", "Ag", "Ag", "Ag", "Ag", "Ag", "Ag", "Ag", "Ag", "Ag", "Ag", "Ag", "Ag", "Ag", "Ag", "Ag", "Ag", "Ag", "Ag", "Ag", "Ag", "Ag", "Ag", "Ag", "Ag", "Ag", "Ag", "Ag", "Ag", "Ag", "Ag", "Ag", "Ag", "Ag", "Ag", "Ag", "Ag", "Ag", "Ag", "Ag", "Ag", "Ag", "Ag", "Ag", "Ag", "Ag"], "positions_angstrom": [[-1.992, 5.958, 15.408], [-1.994, 9.942, 15.427], [-5.942, 9.909, 15.351], [-5.916, 13.868, 15.421], [1.986, 5.945, 15.411], [-3.974, 7.921, 15.321], [-3.943, 11.895, 15.311], [3.954, 3.953, 15.322], [-0.003, 3.979, 15.315], [0.017, 7.921, 15.314], [-3.957, 7.928, 13.407], [-3.959, 11.891, 13.405], [-3.96, 15.854, 13.408], [0.003, 3.967, 13.414], [-0.0, 7.931, 13.415], [-1.978, 7.932, 13.394], [-1.976, 11.893, 13.37], [-5.939, 11.892, 13.388], [1.984, 3.972, 13.385], [-1.977, 3.969, 13.374], [0.007, 9.909, 13.383], [-3.957, 9.908, 13.383], [-3.956, 13.871, 13.372], [0.006, 1.987, 13.392], [0.003, 5.948, 13.373], [-1.981, 5.94, 11.386], [-1.981, 9.901, 11.385], [-5.945, 9.903, 11.376], [1.976, 1.984, 11.385], [1.975, 5.945, 11.387], [-3.954, 7.927, 11.409], [-3.964, 11.886, 11.407], [0.002, 0.01, 11.409], [0.004, 3.961, 11.411], [-0.004, 7.93, 11.411], [-3.961, 7.922, 9.437], [-3.961, 11.883, 9.437], [0.0, 0.0, 9.437], [-0.0, 3.961, 9.437], [-0.0, 7.922, 9.437], [-1.98, 7.922, 9.437], [-1.98, 11.883, 9.437], [-5.941, 11.883, 9.437], [1.98, 3.961, 9.437], [-1.98, 3.961, 9.437], [-3.961, 5.941, 9.437], [-3.961, 9.902, 9.437], [-3.961, 13.863, 9.437], [-0.0, 1.98, 9.437], [0.0, 5.941, 9.437], [-1.98, 5.941, 7.331], [-1.98, 9.902, 7.331], [-5.941, 9.902, 7.331], [-5.941, 13.863, 7.331], [1.981, 5.941, 7.331], [-3.96, 7.921, 7.475], [-3.96, 11.882, 7.475], [-7.921, 11.882, 7.475], [0.001, 3.96, 7.475], [0.001, 7.921, 7.475], [-3.96, 7.922, 5.55], [-3.96, 11.883, 5.55], [-7.921, 11.883, 5.55], [0.0, 3.961, 5.55], [0.0, 7.922, 5.55], [-1.98, 7.921, 5.5], [-1.98, 11.882, 5.5], [-5.941, 11.882, 5.5], [1.981, 3.96, 5.5], [-1.98, 3.96, 5.5], [0.0, 9.902, 5.501], [-3.961, 9.902, 5.501], [-3.961, 13.863, 5.501], [0.0, 1.98, 5.501], [0.0, 5.941, 5.501], [-4.268, 18.207, 18.582], [-3.612, 15.576, 18.162], [-10.869, 24.832, 18.579], [-8.24, 24.167, 18.206], [-7.579, 21.534, 18.581], [-6.914, 18.884, 18.57], [-2.278, 20.197, 18.58], [-1.63, 17.557, 18.683], [-8.903, 26.799, 18.568], [-6.258, 26.146, 18.684], [-5.604, 23.509, 18.573], [-4.93, 20.861, 18.563], [-3.802, 19.748, 21.088], [-3.15, 17.103, 21.092], [-10.413, 26.36, 21.06], [-7.776, 25.686, 21.084], [-7.112, 23.058, 21.061], [-6.446, 20.413, 21.09], [-5.788, 17.772, 21.097], [-1.155, 19.096, 21.084], [-8.421, 28.328, 21.109], [-9.739, 23.72, 21.08], [-5.125, 25.031, 21.121], [-4.468, 22.392, 21.089], [-3.333, 21.266, 23.567], [-2.673, 18.625, 23.567], [-2.013, 15.985, 23.567], [-7.294, 27.207, 23.567], [-6.634, 24.567, 23.567], [-5.974, 21.926, 23.567], [-5.314, 19.285, 23.567], [-4.654, 16.645, 23.567], [-3.993, 14.004, 23.567], [-9.275, 25.227, 23.567], [-8.614, 22.586, 23.567], [-7.954, 19.946, 23.567], [-4.213, 18.185, 25.92], [-3.553, 15.544, 25.92], [-10.815, 24.787, 25.92], [-8.174, 24.126, 25.92], [-7.514, 21.486, 25.92], [-6.854, 18.845, 25.92], [-2.233, 20.166, 25.92], [-1.573, 17.525, 25.92], [-8.834, 26.767, 25.92], [-6.194, 26.107, 25.92], [-5.534, 23.466, 25.92], [-4.874, 20.826, 25.92]]}, "structure_relaxed_by_DFT": {"cell_angstrom": [[3.961, 3.961, 0.0], [-7.922, 11.883, 0.0], [0.0, 0.0, 31.42]], "elements": ["Sr", "Sr", "Sr", "Sr", "Sr", "O", "O", "O", "O", "O", "Mo", "Mo", "Mo", "Mo", "Mo", "O", "O", "O", "O", "O", "O", "O", "O", "O", "O", "Sr", "Sr", "Sr", "Sr", "Sr", "O", "O", "O", "O", "O", "Mo", "Mo", "Mo", "Mo", "Mo", "O", "O", "O", "O", "O", "O", "O", "O", "O", "O", "Sr", "Sr", "Sr", "Sr", "Sr", "O", "O", "O", "O", "O", "Mo", "Mo", "Mo", "Mo", "Mo", "O", "O", "O", "O", "O", "O", "O", "O", "O", "O", "Ag", "Ag", "Ag", "Ag", "Ag", "Ag", "Ag", "Ag", "Ag", "Ag", "Ag", "Ag", "Ag", "Ag", "Ag", "Ag", "Ag", "Ag", "Ag", "Ag", "Ag", "Ag", "Ag", "Ag", "Ag", "Ag", "Ag", "Ag", "Ag", "Ag", "Ag", "Ag", "Ag", "Ag", "Ag", "Ag", "Ag", "Ag", "Ag", "Ag", "Ag", "Ag", "Ag", "Ag", "Ag", "Ag", "Ag", "Ag"], "positions_angstrom": [[-1.973, 5.921, 15.371], [-1.973, 9.935, 15.379], [-5.96, 9.872, 15.352], [-5.912, 13.886, 15.376], [1.953, 5.924, 15.373], [-4.056, 7.901, 15.311], [-3.87, 11.941, 15.292], [3.894, 3.872, 15.314], [0.024, 4.039, 15.302], [0.05, 7.892, 15.307], [-3.959, 7.923, 13.396], [-3.962, 11.881, 13.388], [-3.958, 15.846, 13.397], [0.0, 3.959, 13.392], [0.0, 7.922, 13.398], [-1.983, 7.939, 13.404], [-1.979, 11.873, 13.289], [-5.94, 11.882, 13.405], [1.979, 3.973, 13.327], [-1.975, 3.942, 13.346], [0.019, 9.899, 13.36], [-3.968, 9.904, 13.378], [-3.962, 13.863, 13.303], [0.014, 1.979, 13.409], [-0.019, 5.945, 13.318], [-1.98, 5.94, 11.393], [-1.978, 9.902, 11.393], [-5.943, 9.9, 11.391], [1.982, 1.983, 11.392], [1.978, 5.941, 11.394], [-3.934, 7.926, 11.388], [-3.987, 11.866, 11.384], [0.018, 0.024, 11.389], [-0.004, 3.94, 11.386], [-0.012, 7.931, 11.388], [-3.961, 7.922, 9.437], [-3.961, 11.883, 9.437], [0.0, 0.0, 9.437], [0.0, 3.961, 9.437], [0.0, 7.922, 9.437], [-1.98, 7.922, 9.437], [-1.98, 11.883, 9.437], [-5.941, 11.883, 9.437], [1.98, 3.961, 9.437], [-1.98, 3.961, 9.437], [-3.961, 5.941, 9.437], [-3.961, 9.902, 9.437], [-3.961, 13.863, 9.437], [0.0, 1.98, 9.437], [0.0, 5.941, 9.437], [-1.98, 5.941, 7.331], [-1.98, 9.902, 7.331], [-5.941, 9.902, 7.331], [-5.941, 13.863, 7.331], [1.981, 5.941, 7.331], [-3.96, 7.921, 7.475], [-3.96, 11.882, 7.475], [-7.921, 11.882, 7.475], [0.001, 3.96, 7.475], [0.001, 7.921, 7.475], [-3.96, 7.922, 5.55], [-3.96, 11.883, 5.55], [-7.921, 11.883, 5.55], [0.0, 3.961, 5.55], [0.0, 7.922, 5.55], [-1.98, 7.921, 5.5], [-1.98, 11.882, 5.5], [-5.941, 11.882, 5.5], [1.981, 3.96, 5.5], [-1.98, 3.96, 5.5], [0.0, 9.902, 5.501], [-3.961, 9.902, 5.501], [-3.961, 13.863, 5.501], [0.0, 1.98, 5.501], [0.0, 5.941, 5.501], [-4.266, 18.244, 18.46], [-3.611, 15.61, 18.168], [-10.871, 24.863, 18.514], [-8.235, 24.196, 18.241], [-7.577, 21.558, 18.482], [-6.908, 18.912, 18.488], [-2.28, 20.23, 18.504], [-1.632, 17.588, 18.588], [-8.898, 26.834, 18.463], [-6.256, 26.176, 18.588], [-5.596, 23.538, 18.463], [-4.932, 20.895, 18.502], [-3.795, 19.742, 20.962], [-3.146, 17.097, 20.952], [-10.406, 26.359, 20.938], [-7.77, 25.68, 20.953], [-7.104, 23.054, 20.932], [-6.439, 20.409, 20.968], [-5.779, 17.768, 20.967], [-1.147, 19.091, 20.958], [-8.414, 28.321, 20.982], [-9.731, 23.715, 20.963], [-5.116, 25.024, 20.982], [-4.459, 22.388, 20.963], [-3.343, 21.252, 23.394], [-2.683, 18.612, 23.394], [-2.022, 15.971, 23.394], [-7.304, 27.194, 23.394], [-6.644, 24.553, 23.394], [-5.983, 21.912, 23.394], [-5.323, 19.272, 23.394], [-4.663, 16.631, 23.394], [-4.003, 13.99, 23.394], [-9.284, 25.213, 23.394], [-8.624, 22.573, 23.394], [-7.964, 19.932, 23.394], [-4.223, 18.172, 25.746], [-3.563, 15.531, 25.746], [-10.824, 24.773, 25.746], [-8.184, 24.113, 25.746], [-7.524, 21.472, 25.746], [-6.864, 18.832, 25.746], [-2.242, 20.152, 25.746], [-1.582, 17.511, 25.746], [-8.844, 26.754, 25.746], [-6.203, 26.093, 25.746], [-5.543, 23.453, 25.746], [-4.883, 20.812, 25.746]]}, "notes_on_the_results": {"why_null": "Values of contact_angle_degrees that aren't known to be sound are left out."}, "run_times": ["search of a film's placings with PET-MAD (123 atoms): 86 s on 16 vCPUs (AMD EPYC).", "r²SCAN+rVV10 relaxation of a slab, 5 runs (48 to 123 atoms): 139 to 360 s each on 16 vCPUs (AMD EPYC).", "r²SCAN+rVV10 relaxation of a joined cell (123 atoms): 414 s on 16 vCPUs (AMD EPYC).", "r²SCAN+rVV10 relaxation of a bare slab, 2 runs (75 atoms): 54 to 313 s each on 16 vCPUs (AMD EPYC).", "r²SCAN+rVV10 relaxation of a bare film in the DFT code, 2 runs (48 atoms): 238 to 300 s each on 16 vCPUs (AMD EPYC, Intel Xeon)."]}